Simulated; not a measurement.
{"material": "amorphous Sc₀.₈Ti₀.₂O₁.₆ on Si", "family": "amorphous insulators on silicon, germanium and other cubic channels", "design": {"channel": "Si", "host": "Sc", "guest": "Ti", "share": 0.2, "nitrogen": 0}, "what": "band alignment of amorphous Sc₀.₈Ti₀.₂O₁.₆ and Si(001), as the mean of 10 stacks", "method": "A stack is periodic, with two abrupt interfaces on Si(001), and has no native oxide, interlayer, hydrogen or fixed charge. The insulator has just enough extra anions to take the electrons of the faces' cut bonds. The insulator was melted and quenched between the faces by the learned potential PET-MAD, with every mass set to 25 u, under restraints that keep the channel whole, its back bonds free of anions, the anions apart and the film unpolarised. Then r²SCAN relaxed it for up to about eight steps at one k-point, with the channel's inner planes held, and lined up the two sides by the potentials at their atoms. The insulator's edges are medians over 6 cells of the glass alone, which PET-MAD quenched and r²SCAN relaxed. They are from PBE0 with 1/ε∞ of exact exchange, in one snapshot of PET-MAD's zero-point and 300 K vibrations. The channel's edges are HSE06's at r²SCAN's lattice, with the valence edge raised as spin–orbit coupling raises r²SCAN's. The code is our DFT code, but for the channel's lattice and spin–orbit shift and the glass's ε∞, which are VASP's. The optical permittivity is from r²SCAN in VASP.", "check_against_measurements": {"summary": "This method failed its check, against internal photoemission from one group on 12 channels and photoemission from seven groups on silicon. Between channels, a change in the insulator's conduction edge over the channel's valence edge was 0.68 eV off (root mean square), where 0.5 was allowed and predicting no change gives 0.70. A change of insulator was 0.69 eV off for electrons, against 0.64, and 0.87 for holes, against 0.92. Without silica, both were about twice as far off as predicting no change. Against internal photoemission, the conduction edges of insulators other than silica lay 0.5 eV too low on silicon, on average, and 0.5 eV too high on germanium. Barriers for holes were 0.7 eV too high on average, and Al₂O₃'s and HfO₂'s on silicon 0.9 to 2.3 eV too high. Nine of the alloy channels weren't compared, SiGe among them. The channel's gap, which the barrier for electrons subtracts, is unchecked, as are the density, the permittivity and the bonds.", "properties": {}}, "caveats": ["The potential feels no long-range field, and it sets where the ions near the interface end up, and so the interface's dipole. Melting eight pairs again in r²SCAN moved their mean barriers by up to 0.7 eV, and the standard errors leave that out.", "A stack has a gap if r²SCAN gives it over 0.3 eV at its one k-point. The others are averaged in, and the mean is unsound if they are the majority.", "By our own rule, a cell is partly crystallised if its cations' strongest Bragg peak is over half a perfect crystal's. Glassy ones have 0.15 to 0.4 of it, and some lie between.", "The hybrid's gaps of these glasses can miss those of real films by about 2 eV either way. Silica's is 9.9 eV against a measured 8.9 (Afanas'ev and Stesmans, 2000)."], "against_photoemission": "This very pair wasn't compared. In the check's Sc₂O₃ on Si, the insulator's conduction edge over the channel's valence edge is 0.33 eV below one group's measured value, and the barrier for holes is 0.51 eV above what follows from that group's gap of the insulator. This design may miss by another amount.", "percent_of_stacks_with_a_gap": 100.0, "channel_gap_ev": 1.117, "values": {"electron_barrier_ev": 0.99, "hole_barrier_ev": 3.43, "insulator_gap_ev": 5.537, "density_g_cm3": 3.594, "optical_permittivity": 4.29}, "standard_errors_of_sampling": {"electron_barrier_ev": 0.114, "hole_barrier_ev": 0.096, "insulator_gap_ev": 0.132, "density_g_cm3": 0.029, "optical_permittivity": 0.053}, "standard_deviation_between_stacks_ev": 0.242, "with_the_glass_edges_from": {"r2scan": {"electron_barrier_ev": 0.206, "hole_barrier_ev": 2.609}, "hse06": {"electron_barrier_ev": 0.812, "hole_barrier_ev": 3.271}, "dielectric_dependent_pbe0_at_rest": {"electron_barrier_ev": 1.123, "hole_barrier_ev": 3.58}}, "partly_crystallised_but_counted_with_the_rest": {"stacks": "1 of 10", "cells_of_the_glass": "0 of 6"}, "definitions": "The barrier for holes is the channel's valence edge less the insulator's, and that for electrons is the insulator's conduction edge less the channel's. By our own rule, the glass's valence edge passes over one filled level for every 20 anions, which in oxides usually puts it 0.2 to 0.7 eV under the highest, and with nitrogen can put it further. Its conduction edge passes over up to as many empty levels that are spread over fewer than ten atoms.", "run_times": ["r²SCAN and HSE06 on the channel's crystal in our DFT code (8 atoms): 26 s on 16 vCPUs (Intel Xeon).", "melt, quench and vibrations of the glass with PET-MAD, 6 runs (104 atoms): 1,713 to 5,032 s each on 4 vCPUs (AMD EPYC).", "r²SCAN relaxation of the glass in our DFT code, 6 runs (104 atoms): 136 to 363 s each on 16 vCPUs (AMD EPYC).", "levels of the glass in our DFT code, once with HSE06 and twice with dielectric-dependent PBE0, 6 runs (104 atoms): 237 to 515 s each on 16 vCPUs (AMD EPYC, Intel Xeon).", "melt and quench of the insulator on the channel with PET-MAD, 10 runs (221 atoms): 498 to 1,504 s each on 16 vCPUs (AMD EPYC, Intel Xeon).", "r²SCAN relaxation of the stack in our DFT code, 10 runs (221 atoms): 108 to 782 s each on 16 vCPUs (AMD EPYC, Intel Xeon)."]}